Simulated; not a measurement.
{"formula": "BaAsSe2", "space_group": "C2", "property": "band gap", "method": {"name": "HSE06, without phonons or spin–orbit coupling, but for the values that name the coupling", "program": "dft", "known_error": "In our tests on 150 semiconductors to which it gave 1 to 4 eV, HSE06 missed the measured gap by 0.3 eV on average, and was up to about 1 eV too narrow in ionic ones."}, "notes": ["Coordinates of k are in the reciprocal axes of the conventional cell."], "values": {"band_gap_eV": 1.93, "gap_type": "indirect", "valence_top_at": "Γ", "conduction_bottom_at": "zone-boundary point k = (0.5, 0.5, 0)", "least_direct_gap_eV": 1.99, "least_direct_gap_at": "zone-boundary point k = (0.5, 0.5, 0)", "band_gap_with_spin_orbit_eV": 1.9}, "structure": {"cell": {"a": 12.463, "b": 6.481, "c": 6.125, "beta": 91.24}, "sites": [["Ba", "4c", 0.1818, 0, 0.2499], ["As", "4c", 0.0172, 0.5357, 0.6987], ["Se", "4c", 0.0799, 0.879, 0.7483], ["Se", "4c", 0.1743, 0.5029, 0.2437]], "relaxed_in": "r²SCAN+rVV10", "starting_structure": "a calculated one from the Alexandria database"}, "ground_state": {"method": "r²SCAN+rVV10", "program": "dft", "energy_above_hull_meV_per_atom": 77, "band_gap_eV": 1.43, "magnetic_order": "none"}, "notes_on_the_results": {"notes": ["The gap with spin–orbit coupling is HSE06's, less the 0.03 eV that the coupling takes from the gap in r²SCAN on this structure."]}, "run_times": {"this_property": ["HSE06 single point with band energies (8 atoms, 70 k-points, bands at 6 k-points): 26 s on 16 vCPUs (AMD EPYC).", "r²SCAN single point, 2 runs (8 atoms): 10 s (48 k-points) and 18 s (144 k-points) on 4 vCPUs (AMD EPYC).", "r²SCAN single point with band energies, 2 runs (8 atoms, 48 k-points): 26 s (bands at 55 k-points) and 41 s (bands at 92 k-points) on 4 vCPUs (AMD EPYC).", "r²SCAN+SOC single point with band energies (8 atoms, 48 k-points, with a search for the band edges over many further k-points): 31 s on 16 vCPUs (AMD EPYC).", "Together these used 22 vCPU-minutes.", "Of these, the runs added for a study of the band edges with spin–orbit coupling (methods run: r²SCAN, r²SCAN+SOC) used 15 vCPU-minutes.", "A calculation may also rest on runs that weren't added for it."]}}